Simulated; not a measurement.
{"formula": "Ga2SeO6", "space_group": "P4_2/mnm", "property": "orbital make-up of the electronic states", "method": {"name": "r²SCAN, with Löwdin's projections of the states", "program": "our DFT code", "known_error": "In our tests on 61 crystals, our DFT code and VASP agreed within 0.05 eV on a centre and 1 point on a share nine times in ten, but another choice of orbitals often changes a share by 10 to 60% of itself, and typically moves a centre by 0.1 eV, or by 0.3 for an early metal's d and 0.7 for a metal's p."}, "notes": ["Our DFT code projects the states on free atoms' orbitals, made orthogonal by Löwdin's method, and our own script averages over energy, so counts and shares are approximate.", "A shell's centre is the mean energy of the middle 80% of its filled states, over all its element's atoms, and its marks are the means around their 10% and 90% points. Its count includes its share of the bonds, so a formally empty shell has one too.", "What a shell has below the lowest energy that is counted, as in the 2s bands of N, O and F, is left out, so its count can be short.", "Energies are from the valence-band top, and states are counted down to −12 eV, or −17 for Ga 4s. A shell may have gaps between its marks, so its centre is a mean and needn't be a level. Weight in a distant band can pull a mark far out, and the centre too.", "The shares of the highest filled and the lowest empty state are means over any states that are degenerate with them. Those within 0.3 eV can differ, since a flatter band nearby can outweigh that state.", "These states are calculated without spin–orbit coupling, which would split Se 4p."], "caution": "Some of these results are doubtful; see the notes after them.", "structure": {"cell": {"a": 4.462, "c": 8.696}, "sites": [["Ga", "4e", 0, 0, 0.3349], ["Se", "2a", 0, 0, 0], ["O", "4f", 0.2893, 0.2893, 0], ["O", "8j", 0.3122, 0.3122, 0.3443]], "relaxed_in": "r²SCAN", "starting_structure": "a calculated one from the Open Quantum Materials Database"}, "values": {"filled_shells": {"Ga 4s": {"electrons_per_atom": 0.5, "centre_eV": -6.81, "lower_mark_eV": -10.2, "upper_mark_eV": -3.9}, "Ga 4p": {"electrons_per_atom": 0.7, "centre_eV": -4.78, "lower_mark_eV": -8.1, "upper_mark_eV": -2.4}, "Se 4p": {"electrons_per_atom": 1.5, "centre_eV": -7.11, "lower_mark_eV": -8.3, "upper_mark_eV": -4.8}, "O 2p": {"electrons_per_atom": 4.8, "centre_eV": -3.17, "lower_mark_eV": -7.2, "upper_mark_eV": -0.9}}, "shares_within_0.3_eV_of_the_valence_band_top_percent": {"O 2p": 99, "the rest": 1}, "shares_within_0.3_eV_of_the_conduction_band_bottom_percent": {"O 2p": 31, "Ga 4s": 21, "Ga 4p": 1, "the rest": 48}, "shares_of_the_highest_filled_state_percent": {"O 2p": 100}, "shares_of_the_lowest_empty_state_percent": {"O 2p": 25, "Ga 4s": 24, "the rest": 51}}, "ground_state": {"method": "r²SCAN", "program": "our DFT code", "energy_above_hull_meV_per_atom": 60, "magnetic_order": "none"}, "notes_on_the_results": {"notes": ["The rest of the states lies in shells that aren't named, such as most elements' outer s, or in no orbital, as between the atoms. At the conduction-band bottom it is so large that the named shells are a poor description.", "The remaining notes are on the crystal's structure and ground state.", "At its size, the gap in r²SCAN is typically 20 to 40% too narrow, by our tests, and can be under half the real one."]}, "run_times": {"this_property": ["Our DFT code, r²SCAN single point with density of states (18 atoms, 108 k-points, 1,183-point k-mesh for the density of states): 14 s on 16 vCPUs (AMD EPYC)."]}}